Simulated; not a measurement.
{"formula": "GeS2", "space_group": "Fdd2", "property": "relaxed structure and ground state", "method": {"name": "HSEsol", "program": "dft", "in_general": "The crystal is relaxed with density functional theory in a plane-wave PAW code, using HSEsol, a hybrid of PBEsol with a quarter of exact exchange at short range, with spin. DFT starts from a learned potential's guess (PET-MAD or PET-OMat) where that lies near the starting structure, and from the starting structure too where the guess goes far. A few collinear magnetic orders are tried wherever a moment survives, and the relaxation keeps the starting symmetry unless such an order lowers it. All this is at 0 K, for perfectly ordered crystals, without zero-point energy, spin–orbit coupling, a Hubbard U or long-range dispersion forces. Here r²SCAN relaxes each crystal first and searches its magnetic orders. HSEsol then relaxes it again on a coarser k-mesh, and its energy is corrected to the usual mesh by the change that r²SCAN shows between the two. In HSE06, where we tested it, that leaves an error of about 2 meV per atom in an insulator, and up to 20 in a metal. Where both functionals give a crystal no moments and a gap of over 0.15 eV, and r²SCAN shows that the coarser mesh displaces its structure, that is corrected in the same way.", "caveats": ["HSEsol keeps HSE06's screening length, which HSE06's authors chose partly by its agreement with 13 solids' measured band gaps, and this crystal may have been among them."]}, "values": {"volume_Å3_per_atom": 27.45, "density_g_per_cm3": 2.76, "formation_energy_eV_per_atom": -0.397, "band_gap_eV": 3.63, "least_direct_gap_eV": 3.66, "magnetic_order": "none"}, "structure": {"cell": {"a": 10.909, "b": 22.503, "c": 8.05}, "sites": [["Ge", "8a", 0, 0, 0], ["Ge", "16b", 0.1149, 0.1123, 0.2358], ["S", "16b", 0.0416, 0.4272, 0.3232], ["S", "16b", 0.0849, 0.3719, 0.7506], ["S", "16b", 0.0849, 0.2727, 0.3968]], "relaxed_in": "HSEsol", "starting_structure": "a calculated one from the Materials Project", "before_relaxation": {"space_group": "Fdd2", "cell": {"a": 11.668, "b": 22.674, "c": 7.262}, "sites": [["Ge", "8a", 0, 0, 0], ["Ge", "16b", 0.1211, 0.1128, 0.2565], ["S", "16b", 0.0483, 0.4265, 0.3112], ["S", "16b", 0.0655, 0.3714, 0.795], ["S", "16b", 0.0912, 0.2724, 0.4061]]}}, "notes_on_the_results": {"notes": ["Relaxed GeS₂: space group Fdd2, 18 atoms in the primitive cell, 27.45 Å³ per atom, 2.76 g/cm³", "Neighbours: Ge1 has 4 S (2 at 2.21 and 2 at 2.22 Å) [GeS₄ tetrahedron, angles 100 to 115°]. Ge2 has 4 S at 2.21 Å [GeS₄ tetrahedron, angles 100 to 114°]. S1 has 2 Ge at 2.21 and 2.22 Å (102° apart). S2 has 2 Ge at 2.21 Å (102° apart). S3 has 2 Ge at 2.21 Å (100° apart). The shortest Ge–Ge distance is 3.40 Å.", "Formation energy: −0.397 eV per atom, from Ge (space group Fd-3m) and orthorhombic S₈ (space group Fddd).", "Magnetism: no moments.", "r²SCAN had relaxed the crystal to 26.84 Å³ per atom.", "Band gap (HSEsol): 3.63 eV, indirect, from a point near k = (0.53, 0, 0.4) to a point near k = (0, 0.58, 0.04). The least direct gap is 3.66 eV, at a point near k = (0.44, 1, 0.44). On this structure r²SCAN's gap is 2.93 eV, and its least direct gap is 2.98 eV. Here k is in the reciprocal axes of the conventional cell."]}, "run_times": {"this_calculation": ["The learned potential PET-MAD, first guess at the structure, which DFT may not use (18 atoms): 12 s on 4 vCPUs (AMD EPYC).", "r²SCAN single point, 4 runs (18 atoms): from 17 s (15 k-points) to 32 s (20 k-points, spin-polarised) on 4 vCPUs, summing to 95 s.", "r²SCAN relaxation (18 atoms, 20 k-points, 7 steps): 23 s on 4 vCPUs (AMD EPYC 9R45).", "HSEsol relaxation, 2 runs (18 atoms, 15 k-points): 2.4 min (2 steps) and 8.9 min (9 steps) on 16 vCPUs (AMD EPYC).", "r²SCAN single point with band energies, 2 runs (18 atoms, 25 k-points): 30 s (bands at 10 k-points) and 59 s (bands at 45 k-points) on 4 vCPUs (Intel Xeon).", "r²SCAN single point with band energies (18 atoms, 25 k-points, bands at 41 k-points): 16 s on 16 vCPUs (AMD EPYC).", "HSEsol single point with band energies (18 atoms, 25 k-points, bands at 5 k-points): 2.7 min on 16 vCPUs (AMD EPYC).", "Together these used 4.1 vCPU-hours."]}}